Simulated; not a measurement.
{"formula": "SrEu(OH)2I2", "space_group": "Cm", "property": "relaxed structure and formation energy", "method": {"name": "r²SCAN", "program": "dft", "known_error": "On oxides and halides in our tests, it missed measured formation enthalpies by 0.07 eV per atom and volumes by 1% on average. Its competing phases and elements may have used any of our builds. Put on one zero, their energies agreed within 0.13 meV per atom in nine of ten, but about one magnetic run in fifty ended in another state."}, "notes": ["The values with spin–orbit coupling rest on a further run, with no atom moved and the spins started along c. All the others leave it out.", "The hull is built from a list of measured and predicted phases of these elements, in the same method. Most of those were relaxed by a learned potential and then loosely by DFT, which in a few left the potential's cell as it was.", "The formation energy leaves out zero-point energy, which matters with so much hydrogen.", "A label such as O1 counts that element's sites, in the structure's order.", "Our list of phases has no other structure of this formula, so none was compared.", "r²SCAN can make the volume of a compound of divalent Eu 5% too small.", "With spin–orbit coupling a gap in r²SCAN is usually too narrow, so it needn't be nearer the real one than the gap without.", "r²SCAN can choose the wrong magnetic order, or give one to a crystal that really has none."], "caution": "Some of these results are doubtful; see the notes after them.", "values": {"formation_energy_eV_per_atom": -2.011, "energy_above_hull_meV_per_atom": 1, "cohesive_energy_eV_per_atom": 4.12, "band_gap_eV": 0.88, "gap_is_direct": false, "least_direct_gap_eV": 0.94, "density_g_per_cm3": 4.65, "volume_Å3_per_atom": 23.55, "magnetic_order": "ferromagnetic", "kind_of_order_is_decided_in_this_method": false, "net_moment_μB_per_formula_unit": 7.0, "formation_energy_with_spin_orbit_eV_per_atom": -2.002, "band_gap_with_spin_orbit_eV": 0.63, "dimensions_of_bonding": 3, "is_polar": true, "nearest_neighbours_Å": {"O–H": 0.97, "Eu–O": 2.45, "Sr–O": 2.48, "H–I": 3.07}, "neighbours": {"Sr": "3 O at 2.48 Å and 4 I (1 at 3.41, 2 at 3.45 and 1 at 3.50 Å)", "Eu": "3 O (1 at 2.45 and 2 at 2.47 Å) and 4 I (1 at 3.37, 2 at 3.45 and 1 at 3.49 Å)", "O1": "1 H at 0.97 Å, 1 Eu at 2.45 Å and 2 Sr at 2.48 Å", "O2": "1 H at 0.97 Å, 2 Eu at 2.47 Å and 1 Sr at 2.48 Å", "H1 and H2": "1 O at 0.97 Å, facing 2 I at 3.07 to 3.11 Å (O–H···I 125 to 126°)", "I1": "2 H at 3.07 Å (bonded to other atoms), 1 Sr at 3.41 Å and 3 Eu (2 at 3.45 and 1 at 3.49 Å)", "I2": "2 H at 3.11 Å (bonded to other atoms), 1 Eu at 3.37 Å and 3 Sr (2 at 3.45 and 1 at 3.50 Å)"}, "shortest_distances_of_other_pairs_Å": {"Sr–Eu": 3.83}, "lowest_mixture_of_other_formulas": [{"formula": "Eu(OH)I", "space_group": "Pnma", "share_of_atoms": 0.5, "formation_energy_eV_per_atom": -1.983, "structure_is_by_analogy": true}, {"formula": "Sr(OH)I", "space_group": "Pnma", "share_of_atoms": 0.5, "formation_energy_eV_per_atom": -2.04, "structure_is_from": "the Materials Project"}], "energy_above_that_mixture_meV_per_atom": 1}, "structure": {"cell": {"a": 12.074, "b": 4.373, "c": 7.518, "beta": 108.3}, "sites": [["Sr", "2a", 0, 0, 0], ["Eu", "2a", 0.4024, 0, 0.5607], ["O", "2a", 0.541, 0, 0.8794], ["O", "2a", 0.8607, 0, 0.6776], ["H", "2a", 0.6226, 0, 0.8893], ["H", "2a", 0.7786, 0, 0.6648], ["I", "2a", 0.1014, 0, 0.4781], ["I", "2a", 0.3025, 0, 0.0885]], "relaxed_in": "r²SCAN", "before_relaxation": {"source": "a calculated one from the Open Quantum Materials Database", "space_group": "Cm", "cell": {"a": 11.759, "b": 4.285, "c": 7.43, "beta": 107.68}, "sites": [["Sr", "2a", 0, 0, 0], ["Eu", "2a", 0.397, 0, 0.5681], ["O", "2a", 0.5428, 0, 0.869], ["O", "2a", 0.8533, 0, 0.6778], ["H", "2a", 0.6287, 0, 0.8886], ["H", "2a", 0.7681, 0, 0.6662], ["I", "2a", 0.0947, 0, 0.4719], ["I", "2a", 0.3026, 0, 0.0965]]}}, "notes_on_the_results": {"notes": ["DFT reaches this structure both by itself and after a learned potential has taken the relaxation's first steps. No distortion of lower symmetry was looked for, except any that an order of spins or orbitals brings, so the crystal may be unstable against one.", "Through its 3 O and 4 I, Sr shares edges with 2 Sr and 5 Eu, and corners with 4 Sr. Through its 3 O and 4 I, Eu shares edges with 5 Sr and 2 Eu, and corners with 4 Eu.", "The formation energy is relative to fcc Sr (ferromagnetic in r²SCAN, unlike the real metal; the moments lower that metal by about 8 meV per Sr atom), distorted bcc Eu (antiferromagnetic in r²SCAN), O₂ molecules, H₂ molecules and solid I₂.", "The magnetic order is undecided, since the lowest states are too close to rank with confidence.", "The gap depends on the order: in r²SCAN and on the same k-points, another state, with opposed spins and no net moment, has a gap that is 0.08 eV wider.", "The band gap is indirect, from a point near k = (0.98, 0.42, −0.01) to Γ. Both edges of the gap belong to the majority spin. The least direct gap within one spin lies at Γ. r²SCAN puts europium's filled 4f states too high, so the real gap may be much wider than r²SCAN's. Here k is in the reciprocal axes of the conventional cell."]}, "run_times": {"relaxation_and_ground_state": ["The learned potential PET-OMat, first guess at the structure, which DFT may not use (8 atoms): 8 s on 4 vCPUs (AMD EPYC).", "r²SCAN single point, 7 runs (8 atoms, spin-polarised): from 20 s (60 k-points) to 39 s (128 k-points, light settings) on 4 vCPUs (Intel Xeon), summing to 3.7 min.", "r²SCAN single point, 9 runs (spin-polarised): from 9 s (16 atoms, 54 k-points, light settings) to 37 s (8 atoms, 240 k-points) on 16 vCPUs, summing to 3.4 min.", "r²SCAN relaxation, 2 runs (8 atoms, spin-polarised): 18 s (60 k-points, 5 steps) and 38 s (108 k-points, 6 steps) on 16 vCPUs (Intel Xeon).", "r²SCAN single point with band energies, 2 runs (8 atoms, 240 k-points, spin-polarised): 37 s (bands at 20 k-points) and 47 s (bands at 165 k-points) on 16 vCPUs (Intel Xeon).", "r²SCAN single point with band energies (8 atoms, 72 k-points, bands at 16 k-points, spin-polarised): 28 s on 4 vCPUs (Intel Xeon).", "r²SCAN+SOC single point with band energies, 2 runs (8 atoms, 72 k-points): 20 s (bands at 16 k-points) and 32 s (with a search for the band edges over many further k-points) on 16 vCPUs (Intel Xeon).", "Together these used 2.0 vCPU-hours."]}}